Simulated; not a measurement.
{"formula": "VFe2B4", "space_group": "Immm", "property": "surface energy and work function", "of": {"face": "(0 1 1)", "terminations": ["Fe, with B at 0.55 Å beneath it as cut", "V, with Fe at 0.57 Å beneath it as cut"]}, "method": {"name": "r²SCAN on a slab", "program": "dft", "known_error": "In our r²SCAN tests on four faces of Fe and Ni, work functions were 0.25 to 1.0 eV too low, and Fe's mean surface energy matched measurement; other magnets' are untested."}, "notes": ["The slab was started in the crystal's magnetic order, and no other was tried at the face.", "The surface stress is rough: in our test on one face of a metal, it went from 0.8 to 1.9 N/m with the mesh and the thickness.", "The moments are sizes, for each element's outermost atoms, however deep those lie. Each is within a sphere whose radius is about 0.4 of its atom's shortest bond, so a change in that bond at the face changes the value by that alone.", "The cut breaks 31.3 Fe–B (2.10 to 2.20 Å), 31.3 V–B (2.27 to 2.36 Å), 15.6 Fe–Fe (2.64 to 2.92 Å), 10.4 V–Fe (2.79 Å) and 5.2 V–V (2.99 Å) bonds per nm², for the two new faces together.", "The slab's two sides differ, so its energy and stress are their means, and any pair of numbers is in the order of the terminations.", "The slab is bare and stoichiometric. A learned potential (PET-OMat) chose its cut and starting positions, from which r²SCAN relaxed it, with its middle held. A reconstruction may have been missed, and no other thickness was tried.", "The remaining notes are on the crystal's structure and ground state.", "r²SCAN puts the magnetic metals Cr, Fe and Co too low in energy beside many of their compounds, so one that has been made can seem unstable, most of all where that element is among its competing phases.", "r²SCAN can give a metal moments that are too large, or that the real one lacks, and can choose the wrong order."], "caution": "The crystal's structure or ground state is in some doubt; see the notes after the results.", "structure": {"cell": {"a": 2.94, "b": 2.986, "c": 12.708}, "sites": [["V", "2a", 0, 0, 0], ["Fe", "4j", 0.5, 0, 0.1864], ["B", "4i", 0, 0, 0.4321], ["B", "4j", 0.5, 0, 0.3577]], "relaxed_in": "r²SCAN", "starting_structure": "a calculated one, made by putting other elements into a structure from the Materials Project or the Crystallography Open Database and relaxing it with the learned potential PET-OMat", "slab": {"atoms": 56, "thickness_A": 11.6, "surface_cell": {"a": 2.94, "b": 13.05, "gamma": 90.0}}}, "values": {"mean_surface_energy_J_per_m2": 3.32, "work_function_eV": [4.42, 3.63], "mean_tensile_surface_stress_averaged_over_directions_N_per_m": 0.7, "outer_atoms_move_out_from_slab_middle_A": [{"Fe": -0.19}, {"V": -0.15}], "moment_within_spheres_of_topmost_atoms_μB": [{"Fe": 2.52}, {"Fe": 2.51}], "their_moment_within_spheres_in_the_crystal_μB": [{"Fe": 1.92}, {"Fe": 2.15}]}, "ground_state": {"method": "r²SCAN", "program": "dft", "energy_above_hull_meV_per_atom": 3, "magnetic_order": "antiferromagnetic"}, "notes_on_the_results": {"notes": ["Another cut of this face gives 3.32 J/m², as the mean of its two sides.", "The remaining notes are on the crystal's structure and ground state.", "In its magnetic order, a distortion shifts atoms by up to 0.04 Å, which is averaged out in the structure that is given."]}, "run_times": {"this_property": ["The learned potential PET-OMat, first guess at the structure, which DFT may not use (28 atoms): 9 s on 4 vCPUs (Intel Xeon).", "The learned potential PET-OMat, screening and relaxations of candidate slabs, 4 runs: from 51 s (at most 96 atoms, 1 face) to 3.4 min (at most 171 atoms, 7 faces) on 16 vCPUs, summing to 7.1 min.", "r²SCAN relaxation in a fixed cell, 4 runs (spin-polarised, cell with vacuum): from 88 s (56 atoms, 52 k-points, 7 steps) to 5.2 min (168 atoms, 16 k-points, 6 steps) on 16 vCPUs (AMD EPYC), summing to 13 min.", "r²SCAN single point, 7 runs (spin-polarised): from 67 s (56 atoms, 95 k-points, cell with vacuum) to 8.2 min (168 atoms, 36 k-points, cell with vacuum) on 16 vCPUs, summing to 24 min.", "Together these used 12 vCPU-hours.", "These runs were for 4 cuts of its faces together."]}}